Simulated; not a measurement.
{"formula": "SrUO4", "space_group": "R-3m", "property": "orbital make-up of the electronic states", "method": {"name": "r²SCAN, with Löwdin's projections of the states", "program": "our DFT code", "known_error": "In our tests on 61 crystals, our DFT code and VASP agreed within 0.05 eV on a centre and 1 point on a share nine times in ten, but another choice of orbitals often changes a share by 10 to 60% of itself, and typically moves a centre by 0.1 eV, or by 0.3 for an early metal's d and 0.7 for a metal's p."}, "notes": ["Our DFT code projects the states on free atoms' orbitals, made orthogonal by Löwdin's method, and our own script averages over energy, so counts and shares are approximate.", "A shell's centre is the mean energy of the middle 80% of its filled states, over all its element's atoms, and its marks are the means around their 10% and 90% points. Its count includes its share of the bonds, so a formally empty shell has one too.", "What a shell has below the lowest energy that is counted, as in the 2s bands of N, O and F, is left out, so its count can be short.", "Energies are from the valence-band top, and states are counted down to −12 eV. A shell may have gaps between its marks, so its centre is a mean and needn't be a level. Weight in a distant band can pull a mark far out, and the centre too.", "In reality the 5f states of U are much changed by spin–orbit coupling and by correlation, which are left out, so their figures are only a rough guide.", "The shares of the highest filled and the lowest empty state are means over any states that are degenerate with them. Those within 0.3 eV can differ, since a flatter band nearby can outweigh that state.", "The rest of the states lies in shells that aren't named, such as most elements' outer s, or in no orbital, as between the atoms. Most metals' empty p shells aren't projected on, so their neighbours' counts and shares take in part of that weight.", "The empty d shell of Sr is projected on for the shares, and not for the counts.", "The d shells of Sr and U are wide enough to take in part of the neighbours' states, so their weight in the filled states can be too high.", "The remaining notes are on the crystal's structure and ground state.", "Where empty 5f levels set the gap, that in r²SCAN can be far narrower than a hybrid functional's, and we haven't tested it against measurement.", "With spin–orbit coupling a gap in r²SCAN is usually too narrow, so it needn't be nearer the real one than the gap without."], "values": {"filled_shells": {"U 6d": {"electrons_per_atom": 1.6, "centre_eV": -3.28, "lower_mark_eV": -4.2, "upper_mark_eV": -1.5}, "U 5f": {"electrons_per_atom": 2.5, "centre_eV": -1.62, "lower_mark_eV": -2.9, "upper_mark_eV": -0.4}, "O 2p": {"electrons_per_atom": 4.7, "centre_eV": -2.0, "lower_mark_eV": -3.7, "upper_mark_eV": -0.4}}, "shares_within_0.3_eV_of_the_valence_band_top_percent": {"O 2p": 84, "U 5f": 10, "Sr 4d": 1, "U 6d": 1, "the rest": 4}, "shares_within_0.3_eV_of_the_conduction_band_bottom_percent": {"U 5f": 93, "O 2p": 5, "the rest": 1}, "shares_of_the_highest_filled_state_percent": {"O 2p": 89, "U 5f": 6, "Sr 4d": 1, "the rest": 4}, "shares_of_the_lowest_empty_state_percent": {"U 5f": 100}}, "structure": {"cell": {"a": 3.921, "c": 18.556}, "sites": [["Sr", "3a", 0, 0, 0], ["U", "3b", 0, 0, 0.5], ["O", "6c", 0, 0, 0.1402], ["O", "6c", 0, 0, 0.3938]], "relaxed_in": "r²SCAN", "starting_structure": "a calculated one from the Materials Project"}, "ground_state": {"method": "r²SCAN", "program": "our DFT code", "energy_above_hull_meV_per_atom": 0, "magnetic_order": "none"}, "run_times": {"this_property": ["Our DFT code, r²SCAN single point with density of states, 2 runs (6 atoms, 8×8×8 k-mesh, 17×17×17 k-mesh for the density of states): 10 to 11 s each on 16 vCPUs (AMD EPYC).", "Of these, the runs added for the analysis of the shells (methods run: r²SCAN) used 2.7 vCPU-minutes.", "Of these, the runs added for the analysis of the band edges (methods run: r²SCAN) used 2.9 vCPU-minutes.", "A calculation may also rest on runs that weren't added for it."]}}